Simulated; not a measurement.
{"formula": "C20H44Li2N4", "space_group": "P-1", "property": "band gap", "method": {"name": "HSE06, without phonons or spin–orbit coupling, but for the values that name the coupling", "program": "dft"}, "notes": ["Coordinates of k are in the reciprocal axes of the conventional cell."], "values": {"band_gap_eV": 4.34, "gap_type": "indirect", "valence_top_at": "zone-boundary point k = (0, 0.5, 0)", "conduction_bottom_at": "zone-boundary point k = (0.5, 0, 0)", "least_direct_gap_eV": 4.42, "least_direct_gap_at": "zone-boundary point k = (0.5, 0, 0)", "band_gap_with_spin_orbit_eV": 4.34}, "structure": {"cell": {"a": 7.674, "b": 8.805, "c": 9.04, "alpha": 108.26, "beta": 111.68, "gamma": 91.66}, "sites": [["Li", "2i", 0.0519, 0.3752, 0.0087], ["C", "2i", 0.0004, 0.4388, 0.6948], ["C", "2i", 0.043, 0.2803, 0.5921], ["C", "2i", 0.0923, 0.0109, 0.9886], ["C", "2i", 0.1399, 0.8369, 0.5296], ["C", "2i", 0.1853, 0.5558, 0.8068], ["C", "2i", 0.2572, 0.2382, 0.2498], ["C", "2i", 0.2627, 0.8544, 0.4348], ["C", "2i", 0.2862, 0.6871, 0.3296], ["C", "2i", 0.3513, 0.191, 0.0186], ["C", "2i", 0.4223, 0.709, 0.2486], ["N", "2i", 0.1058, 0.5856, 0.2078], ["N", "2i", 0.1878, 0.1803, 0.0639], ["H", "2i", 0.0647, 0.9706, 0.8536], ["H", "2i", 0.0854, 0.5089, 0.4011], ["H", "2i", 0.1257, 0.3059, 0.5241], ["H", "2i", 0.1324, 0.2267, 0.6822], ["H", "2i", 0.1105, 0.9549, 0.5938], ["H", "2i", 0.1389, 0.2401, 0.2889], ["H", "2i", 0.1625, 0.6755, 0.8745], ["H", "2i", 0.1884, 0.9346, 0.0448], ["H", "2i", 0.1958, 0.9189, 0.3473], ["H", "2i", 0.2186, 0.7887, 0.6291], ["H", "2i", 0.2614, 0.5736, 0.7309], ["H", "2i", 0.2784, 0.5091, 0.9014], ["H", "2i", 0.3062, 0.1407, 0.8811], ["H", "2i", 0.3332, 0.362, 0.3018], ["H", "2i", 0.3532, 0.1608, 0.3032], ["H", "2i", 0.359, 0.6293, 0.425], ["H", "2i", 0.3651, 0.7728, 0.1592], ["H", "2i", 0.4018, 0.9268, 0.5244], ["H", "2i", 0.4165, 0.3176, 0.0637], ["H", "2i", 0.4494, 0.5925, 0.1792], ["H", "2i", 0.4605, 0.1249, 0.077], ["H", "2i", 0.4412, 0.2201, 0.6548]], "relaxed_in": "r²SCAN+rVV10", "starting_structure": "a measured one from the Crystallography Open Database"}, "ground_state": {"method": "r²SCAN+rVV10", "program": "dft", "energy_above_hull_meV_per_atom": 102, "band_gap_eV": 3.39, "magnetic_order": "none"}, "notes_on_the_results": {"notes": ["Spin–orbit coupling doesn't change the gap in r²SCAN on this structure, and so is taken not to change HSE06's.", "The remaining notes are on the crystal's structure and ground state.", "Its volume ends 6% smaller than in the measured structure from which it began. The calculation leaves out thermal and zero-point expansion."], "on_the_method": {"known_error": "In our tests on crystals other than halides to which it gave 4 to 6 eV, HSE06 missed 14 measured band gaps by 0.4 eV on average, nearly always too narrow, and 28 edges of absorption by as much, either way."}}, "run_times": {"this_property": ["HSE06 single point with band energies (70 atoms, 12 k-points, bands at 9 k-points): 52 s on 16 vCPUs (AMD EPYC).", "r²SCAN single point, 2 runs (70 atoms): 7 s (3×3×3 k-mesh) and 21 s (80 k-points) on 16 vCPUs (AMD EPYC).", "r²SCAN single point with band energies, 3 runs (70 atoms, 3×3×3 k-mesh): from 16 s (bands at 59 k-points) to 35 s (bands at 107 k-points) on 16 vCPUs (AMD EPYC), summing to 73 s.", "r²SCAN+SOC single point with band energies (70 atoms, 3×3×3 k-mesh, with a search for the band edges over many further k-points): 35 s on 16 vCPUs (AMD EPYC).", "Together these used 50 vCPU-minutes.", "Of these, the runs added for a study of the band edges with spin–orbit coupling (methods run: r²SCAN, r²SCAN+SOC) used 36 vCPU-minutes.", "A calculation may also rest on runs that weren't added for it."]}}